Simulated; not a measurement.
{"material": "amorphous Y₀.₇La₀.₃O₁.₅ on 4H-SiC", "family": "amorphous insulators on GaN and silicon carbide", "design": {"channel": "4H-SiC", "host": "Y", "guest": "La", "share": 0.3, "nitrogen": 0}, "what": "one cell of amorphous Y₀.₇La₀.₃O₁.₅", "formula": "La12Y28O60", "method": "Quenched from the melt with the learned potential PET-MAD, which also gave the vibrations, and relaxed with its cell in r²SCAN (our DFT code). The gap with vibrations is from one snapshot, so its difference from the gap at rest is noisy. A gap is at Γ. It passes over one filled level for every 20 anions, and up to as many empty ones that are spread over fewer than ten atoms. The optical permittivity is from r²SCAN in VASP.", "check_against_measurements": {"summary": "Barriers for holes were compared with 18 photoemission values from three groups, mostly of simple oxides on GaN. A change of insulator within one group's values was 0.63 eV off, against 1.03 eV for predicting no change, but among the metal oxides alone it was hardly better than predicting no change. Barriers for electrons failed the same check (1.6 eV off, no better than no change), and oxynitrides, the interface's own dipole and the other properties are unchecked.", "properties": {"barrier for holes": {"bar": "missed, with an error in a change of 0.63 eV, where 0.5 was allowed and predicting no change gives 1.03", "least_change_taken_as_resolved": "0.65 eV"}}, "failed": {"barrier for electrons": "an error in a change of 1.63 eV, against a bar of 0.50 and 1.60 for predicting no change"}}, "known_limit": "Against 12 measured cases on GaN and SiC, ten of this method's conduction edges were within about 0.8 eV, as often high as low. MgO's was about 3 eV too low, and that of an oxide of Al and Ti 1.5 eV too high. So a change in the barrier for electrons between insulators was no better than predicting none.", "caveats": ["By our own rule, a cell is partly crystallised if its cations' strongest Bragg peak is over half a perfect crystal's. Glassy ones have 0.15 to 0.4 of it, and some lie between.", "The hybrid's gaps of these glasses can miss those of real films by about 2 eV either way. Silica's is 9.9 eV against a measured 8.9 (Afanas'ev and Stesmans, 2000), and MgO's barriers on GaN are 2.3 eV for holes and 0.1 for electrons, against a measured 1.2 and 2.8 (Supardan and colleagues, 2019)."], "quench_ps": 14.1, "partly_crystallised": false, "density_g_cm3": 5.467, "optical_permittivity_zz": 4.016, "gap_ev": {"r2scan": 3.84, "hse06": 4.781, "dielectric_dependent_pbe0": 5.509, "dielectric_dependent_pbe0_with_vibrations": 5.315}, "cations": {"La": {"anions_around": 6.333, "median_bond_angstrom": 2.465}, "Y": {"anions_around": 6.214, "median_bond_angstrom": 2.292}}, "largest_force_left_ev_angstrom": 0.008, "structure_from_learned_potential": {"lattice_angstrom": [[11.654, 0.0, 0.0], [0.0, 11.654, 0.0], [0.0, 0.0, 11.654]], "sites_fractional": [["La", 0.6127, 0.8658, 0.2652], ["La", 0.3369, 0.6852, 0.6631], ["La", 0.0385, 0.1748, 0.6307], ["Y", 0.1303, 0.8988, 0.6387], ["Y", 0.1381, 0.4749, 0.4402], ["O", 0.1732, 0.0448, 0.5248], ["O", 0.5255, 0.6172, 0.6171], ["Y", 0.8407, 0.2811, 0.8565], ["O", 0.7511, 0.9072, 0.5586], ["O", 0.1622, 0.0051, 0.0021], ["O", 0.2015, 0.3532, 0.8262], ["O", 0.9021, 0.1279, 0.4878], ["O", 0.2627, 0.8433, 0.7699], ["La", 0.3385, 0.3201, 0.6652], ["O", 0.1496, 0.459, 0.092], ["O", 0.2214, 0.0553, 0.2737], ["O", 0.5194, 0.7196, 0.1607], ["O", 0.1333, 0.32, 0.3313], ["Y", 0.1205, 0.8069, 0.3542], ["O", 0.7218, 0.0485, 0.3232], ["Y", 0.538, 0.7735, 0.9793], ["O", 0.6173, 0.4098, 0.9852], ["La", 0.6045, 0.5427, 0.8064], ["O", 0.668, 0.929, 0.0738], ["Y", 0.3749, 0.8933, 0.4368], ["O", 0.6714, 0.2761, 0.2412], ["Y", 0.0774, 0.4772, 0.7453], ["Y", 0.7035, 0.9909, 0.8806], ["O", 0.878, 0.4107, 0.9938], ["O", 0.4779, 0.1983, 0.0336], ["O", 0.1992, 0.2218, 0.0864], ["O", 0.1153, 0.0509, 0.7642], ["O", 0.4302, 0.6523, 0.8673], ["Y", 0.0255, 0.3232, 0.0659], ["O", 0.5254, 0.7629, 0.4236], ["Y", 0.9824, 0.9841, 0.8858], ["Y", 0.6089, 0.8008, 0.6319], ["Y", 0.901, 0.6991, 0.859], ["O", 0.0319, 0.7993, 0.003], ["O", 0.295, 0.8092, 0.2882], ["Y", 0.7464, 0.5214, 0.0754], ["O", 0.0758, 0.5891, 0.8931], ["O", 0.3006, 0.5136, 0.3427], ["O", 0.8322, 0.8633, 0.9136], ["O", 0.3962, 0.4737, 0.1155], ["Y", 0.0718, 0.6267, 0.086], ["Y", 0.8702, 0.8421, 0.1083], ["Y", 0.4221, 0.9793, 0.7792], ["O", 0.6926, 0.6507, 0.9577], ["O", 0.008, 0.2046, 0.9225], ["Y", 0.8737, 0.7469, 0.6033], ["O", 0.7169, 0.2989, 0.5013], ["O", 0.759, 0.618, 0.4932], ["La", 0.8624, 0.288, 0.3618], ["O", 0.4065, 0.248, 0.2618], ["O", 0.4471, 0.4078, 0.8075], ["O", 0.3642, 0.1622, 0.8005], ["O", 0.4055, 0.2043, 0.5119], ["O", 0.7105, 0.1738, 0.9463], ["Y", 0.2248, 0.8334, 0.9532], ["Y", 0.5311, 0.3424, 0.1334], ["Y", 0.2417, 0.1779, 0.4163], ["O", 0.2547, 0.6806, 0.06], ["O", 0.9393, 0.2125, 0.1924], ["O", 0.2343, 0.7895, 0.52], ["O", 0.7104, 0.5277, 0.2661], ["La", 0.5538, 0.182, 0.3831], ["Y", 0.8699, 0.9542, 0.4007], ["Y", 0.355, 0.6507, 0.2132], ["Y", 0.0712, 0.067, 0.1598], ["O", 0.9949, 0.8415, 0.4945], ["O", 0.2131, 0.5308, 0.6245], ["O", 0.0634, 0.6361, 0.3049], ["O", 0.7402, 0.7014, 0.7284], ["O", 0.7063, 0.3678, 0.7472], ["O", 0.9322, 0.5838, 0.6856], ["O", 0.9439, 0.3418, 0.6992], ["O", 0.4432, 0.8912, 0.6139], ["O", 0.8484, 0.0895, 0.765], ["Y", 0.1987, 0.1723, 0.8987], ["La", 0.3666, 0.0643, 0.1379], ["La", 0.7293, 0.1196, 0.6125], ["Y", 0.8196, 0.4506, 0.6048], ["O", 0.4723, 0.0082, 0.3145], ["O", 0.5762, 0.8691, 0.8136], ["O", 0.9978, 0.9203, 0.2571], ["O", 0.9855, 0.8264, 0.7428], ["O", 0.1688, 0.3046, 0.5567], ["O", 0.9359, 0.4566, 0.4415], ["La", 0.7548, 0.125, 0.133], ["La", 0.3075, 0.5037, 0.9401], ["O", 0.9095, 0.0201, 0.0595], ["La", 0.5816, 0.5782, 0.426], ["Y", 0.866, 0.6181, 0.3241], ["Y", 0.2653, 0.3678, 0.2106], ["Y", 0.5469, 0.2507, 0.8673], ["O", 0.7999, 0.799, 0.2965], ["O", 0.5901, 0.0955, 0.7525], ["O", 0.3971, 0.9171, 0.9751], ["O", 0.8872, 0.6433, 0.1257]]}, "structure_after_r2scan": {"lattice_angstrom": [[11.953, -0.007, 0.146], [-0.007, 11.014, -0.074], [0.146, -0.074, 11.806]], "sites_fractional": [["La", 0.6084, 0.8355, 0.2872], ["La", 0.3449, 0.654, 0.6684], ["La", 0.0152, 0.1431, 0.6161], ["Y", 0.1564, 0.8893, 0.6452], ["Y", 0.1267, 0.5536, 0.4399], ["O", 0.2172, 0.001, 0.4965], ["O", 0.5287, 0.5866, 0.6179], ["Y", 0.8513, 0.2717, 0.8512], ["O", 0.7582, 0.9096, 0.6002], ["O", 0.1561, 0.9931, 0.0069], ["O", 0.2071, 0.3498, 0.8375], ["O", 0.8565, 0.1549, 0.4869], ["O", 0.2913, 0.8395, 0.7527], ["La", 0.3533, 0.2971, 0.6796], ["O", 0.1378, 0.4893, 0.0832], ["O", 0.1989, 0.0745, 0.2692], ["O", 0.4799, 0.8067, 0.1489], ["O", 0.1484, 0.3496, 0.3717], ["Y", 0.1102, 0.8951, 0.3723], ["O", 0.6892, 0.0253, 0.3423], ["Y", 0.5368, 0.7869, 0.9749], ["O", 0.6229, 0.3946, 0.0003], ["La", 0.6081, 0.5309, 0.8187], ["O", 0.6786, 0.9198, 0.0316], ["Y", 0.3596, 0.8617, 0.4404], ["O", 0.6598, 0.2605, 0.2443], ["Y", 0.1097, 0.4329, 0.707], ["Y", 0.718, 0.9792, 0.8461], ["O", 0.9007, 0.4533, 0.9368], ["O", 0.475, 0.1754, 0.0636], ["O", 0.1734, 0.2436, 0.0853], ["O", 0.119, 0.0521, 0.7623], ["O", 0.4441, 0.6409, 0.8727], ["Y", 0.0203, 0.3523, 0.0453], ["O", 0.4643, 0.696, 0.3705], ["Y", 0.992, 0.9788, 0.891], ["Y", 0.6255, 0.7726, 0.616], ["Y", 0.0024, 0.641, 0.8714], ["O", 0.0327, 0.7692, 0.0083], ["O", 0.2594, 0.8298, 0.2738], ["Y", 0.7604, 0.5036, 0.0781], ["O", 0.176, 0.6032, 0.8316], ["O", 0.2177, 0.5675, 0.2859], ["O", 0.8495, 0.8382, 0.8593], ["O", 0.3927, 0.48, 0.1357], ["Y", 0.0966, 0.664, 0.159], ["Y", 0.836, 0.801, 0.061], ["Y", 0.4375, 0.9636, 0.7648], ["O", 0.6946, 0.6586, 0.0003], ["O", 0.0056, 0.1947, 0.9299], ["Y", 0.8916, 0.7887, 0.6747], ["O", 0.6937, 0.3563, 0.496], ["O", 0.6979, 0.6983, 0.4413], ["La", 0.8339, 0.3197, 0.3499], ["O", 0.3913, 0.2743, 0.2932], ["O", 0.4624, 0.3888, 0.8211], ["O", 0.3685, 0.1464, 0.8158], ["O", 0.4145, 0.1912, 0.5258], ["O", 0.7213, 0.1611, 0.944], ["Y", 0.2235, 0.818, 0.927], ["Y", 0.5191, 0.3372, 0.1514], ["Y", 0.251, 0.1892, 0.4234], ["O", 0.2627, 0.6966, 0.0594], ["O", 0.9167, 0.2524, 0.1706], ["O", 0.2222, 0.7449, 0.5212], ["O", 0.7194, 0.5087, 0.2665], ["La", 0.5409, 0.1621, 0.3806], ["Y", 0.8409, 0.9628, 0.4239], ["Y", 0.3617, 0.6684, 0.2147], ["Y", 0.0532, 0.0897, 0.1552], ["O", 0.9921, 0.9008, 0.542], ["O", 0.2386, 0.4984, 0.5929], ["O", 0.0307, 0.7067, 0.3403], ["O", 0.7532, 0.6428, 0.6878], ["O", 0.7191, 0.3543, 0.7423], ["O", 0.9788, 0.5888, 0.6848], ["O", 0.9471, 0.331, 0.6871], ["O", 0.4619, 0.8606, 0.5912], ["O", 0.8586, 0.0925, 0.7553], ["Y", 0.2009, 0.1625, 0.9036], ["La", 0.3509, 0.9981, 0.1497], ["La", 0.7086, 0.1823, 0.6212], ["Y", 0.837, 0.4779, 0.6197], ["O", 0.453, 0.9877, 0.3239], ["O", 0.5876, 0.8458, 0.7978], ["O", 0.9762, 0.0007, 0.305], ["O", 0.0489, 0.8152, 0.7784], ["O", 0.1735, 0.2582, 0.6], ["O", 0.9166, 0.494, 0.4441], ["La", 0.7486, 0.0986, 0.1276], ["La", 0.3076, 0.5046, 0.9493], ["O", 0.9077, 0.9928, 0.0618], ["La", 0.5833, 0.5318, 0.4306], ["Y", 0.8522, 0.6448, 0.3245], ["Y", 0.2412, 0.3785, 0.2157], ["Y", 0.5428, 0.2279, 0.8976], ["O", 0.799, 0.8181, 0.2482], ["O", 0.5899, 0.0966, 0.7559], ["O", 0.392, 0.9156, 0.9496], ["O", 0.9072, 0.6107, 0.1429]]}, "run_times": ["r²SCAN and HSE06 on the channel's crystal in our DFT code (8 atoms): 8 s on 16 vCPUs (Intel Xeon).", "melt, quench and vibrations of the glass with PET-MAD, 6 runs (100 atoms): 832 to 2,597 s each on 4 vCPUs (AMD EPYC, Intel Xeon).", "r²SCAN relaxation of the glass in our DFT code, 6 runs (100 atoms): 227 to 1,230 s each on 16 vCPUs (AMD EPYC, Intel Xeon).", "levels of the glass in our DFT code, once with HSE06 and twice with dielectric-dependent PBE0, 6 runs (100 atoms): 257 to 432 s each on 16 vCPUs (AMD EPYC, Intel Xeon).", "melt and quench of the insulator on the channel with PET-MAD, 10 runs (270 atoms): 1,008 to 3,319 s each on 16 vCPUs (AMD EPYC).", "r²SCAN relaxation of the stack in our DFT code, 10 runs (366 atoms): 170 to 353 s each on 16 vCPUs (AMD EPYC, Intel Xeon)."]}